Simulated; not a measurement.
{"formula": "Mn3CrSe8", "space_group": "R-3m", "property": "Bader charges", "method": {"name": "r²SCAN+rVV10, with Bader's analysis of the density", "program": "our DFT code", "known_error": "In our tests on over 100 crystals, our DFT code's and VASP's mean charges of an element differed by 0.01 e in the median, and by about 0.3 e at most, in perchlorates, where our DFT code's match a calculation with all the electrons."}, "notes": ["A Bader charge is not an oxidation state: in a salt it's usually smaller, and in an alloy it also counts how the atoms share the space.", "Our own script averages the atoms' charges, and gives any maximum of the density on a bond between two like atoms of a non-metal or metalloid to those atoms.", "Electrons between the atoms, as in an electride, count as an atom's unless the density has a maximum there.", "The remaining notes are on the crystal's structure and ground state.", "Without a U, r²SCAN+rVV10 can turn an insulating sulfide or selenide with moments into a metal, as r²SCAN did GaV₄S₈ in our tests, though most such metals had no gap in HSE06 either.", "r²SCAN+rVV10 can give a metal moments that are too large, or that the real one lacks, and can choose the wrong order."], "caution": "The crystal's structure or ground state is in some doubt; see the notes after the results.", "values": {"mean_charges_e": {"Mn": 1.14, "Cr": 1.22, "Se": -0.58}, "mean_basin_volumes_Å3": {"Mn": 10.1, "Cr": 10.2, "Se": 27.0}}, "structure": {"cell": {"a": 7.055, "c": 17.827}, "sites": [["Mn", "9d", 0.5, 0, 0.5], ["Cr", "3b", 0, 0, 0.5], ["Se", "6c", 0, 0, 0.2456], ["Se", "18h", 0.1652, 0.8348, 0.087]], "relaxed_in": "r²SCAN+rVV10", "starting_structure": "a calculated one from the Alexandria database"}, "ground_state": {"method": "r²SCAN+rVV10", "program": "our DFT code", "energy_above_hull_meV_per_atom": 3, "magnetic_order": "ferromagnetic", "kind_of_order_is_decided_in_this_method": false}, "notes_on_the_results": {"notes": ["The remaining notes are on the crystal's structure and ground state.", "The magnetic order is undecided, since the lowest states are too close to rank with confidence."]}, "run_times": {"this_property": ["Our DFT code, r²SCAN+rVV10 single point with Bader charges (12 atoms, 8×8×8 k-mesh, spin-polarised): 58 s on 16 vCPUs (AMD EPYC)."]}}